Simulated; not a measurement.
{"formula": "WO2", "space_group": "P4_2/mnm", "property": "electric field gradients and quadrupole couplings", "method": {"name": "r²SCAN+U (U = 3 eV on W)", "program": "dft", "known_error": "In our tests on 74 crystals, none a known magnet or with a U, 83 quadrupole couplings lay typically 10% from the measured ones, but small ones can be far off, and in four salts with nearly degenerate d orbitals Fe's Mössbauer splittings were mostly 1.6 to 3 times too large."}, "notes": ["The gradients are for atoms at rest. Vzz is the tensor's principal value of largest size. A coupling is the size of eQVzz/h, for the isotope's tabulated quadrupole moment Q (Stone, IAEA, INDC(NDS)-0833, 2021).", "Spin–orbit coupling is left out, which can move the gradients at and beside W. In our tests it moved some heavy elements' by next to nothing, and Bi's in Bi₂Se₃ by over half.", "We haven't compared a gradient at W with measurement, so the known error doesn't cover it.", "The gradients are those of the magnetic state, whose order, uneven filling of the orbitals or slight distortion can give a site a gradient or an asymmetry that the structure's symmetry forbids. Where it makes a site's atoms differ, the largest is given. An NQR line leaves out the hyperfine field of that order, which would split it.", "The remaining notes are on the crystal's structure and ground state.", "The magnetic orders were compared without spin–orbit coupling, which is strong on W, and can change which is lowest.", "r²SCAN+U can choose the wrong magnetic order, or give one to a crystal that really has none."], "caution": "Some of these results are doubtful; see the notes after them.", "values": {"sites": {"W": {"Vzz_1e21_V_per_m2": 33.8, "asymmetry": 0.58}, "O": {"Vzz_1e21_V_per_m2": -2.23, "asymmetry": 0.46, "Vzz_axis": "at right angles to c", "isotope": "17O", "quadrupole_coupling_size_MHz": 1.38, "highest_NQR_line_MHz": 0.398}}}, "structure": {"cell": {"a": 4.649, "c": 3.243}, "sites": [["W", "2a", 0, 0, 0], ["O", "4f", 0.3038, 0.3038, 0]], "relaxed_in": "r²SCAN+U (U = 3 eV on W)", "starting_structure": "a calculated one from the Materials Project"}, "ground_state": {"method": "r²SCAN+U", "program": "dft", "energy_above_hull_meV_per_atom": 0, "magnetic_order": "ferromagnetic"}, "notes_on_the_results": {"notes": ["By Löwdin's projections, O's p orbital along the axis of Vzz holds 1.71 electrons, and the two across it 1.65 each on average. These counts move charge from anions to cations, so they compare only between sites with like neighbours, and to about 0.03 electron. So small an imbalance says little about the gradient.", "At W, a coarser mesh of k-points may change the gradient by up to a quarter, or by 0.04 × 10²¹ V/m² where it is small.", "The remaining notes are on the crystal's structure and ground state.", "Two compounds that might be among its lowest competing phases, W₈O₂₁ (from the Materials Project, space group Pbam, with 116 atoms in its primitive cell) and W₂₅O₇₃ (from the Materials Project, space group P2/c, with 196 atoms in its primitive cell), went uncalculated, so the energy above the hull may be too low.", "The lowest calculated mixture of competing phases rests on the fitted energy of W, with which that metal's compounds are usually off by 0.1 eV for each of its atoms, and seldom by over 0.3. Alloys and other metal-rich compounds of W are left out in r²SCAN+U, and one of them might lower the mixture.", "The electrons with a U may settle in several states, and this is the lowest that a search found in this cell.", "The crystal comes out as a metal with its U, which suits insulators: a U favours moments, and an order of charges or orbitals that would open a gap can be missed.", "A U works against bonds between atoms of Mo or W, and favours moments in their place: in our tests with r²SCAN, it removed the pairs of MoO₂'s measured structure, and took the real La₂Mo₂O₇ from 9 to 67 meV per atom above the hull. Here such atoms have moments and lie near enough to bond, so those moments, the structure and any gap may be false, and the crystal may seem more stable than it is."]}, "run_times": {"this_property": ["r²SCAN+U single point with electric field gradients, 2 runs (6 atoms, spin-polarised): 9 s (2,548 k-points) and 25 s (5,508 k-points) on 16 vCPUs (AMD EPYC).", "r²SCAN+U single point (6 atoms, 1,440 k-points, spin-polarised): 22 s on 4 vCPUs (AMD EPYC).", "Together these used 11 vCPU-minutes."]}}